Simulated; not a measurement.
{"title": "Ligand exchange on a hydrogen-ended face, on Si(100)-(2×1), with one H on each dimer atom: NbCl₅ binds at Si–H and loses Cl as HCl", "sort": "ligand exchange on a hydrogen-ended face", "process": "Steps of this sort occur in a precursor's half-cycle of atomic layer deposition. These molecules and this surface are one of many combinations that were calculated for comparison, and need not be a working process.", "equation": "Si–H* + NbCl₅ → Si–NbCl₄* + HCl", "notation": "A star marks what is bound to the surface.", "surface": "Si(100)-(2×1), with one H on each dimer atom", "molecules": ["NbCl₅, niobium pentachloride", "HCl, hydrogen chloride"], "series": [{"series": "on several surfaces: NbCl₅ binds at X–H and loses Cl as HCl", "what_changes": "the surface", "here": "Si(100)-(2×1), with one H on each dimer atom"}, {"series": "on Si(100)-(2×1), with one H on each dimer atom: MCl₅ binds at Si–H and loses Cl as HCl", "what_changes": "the central atom M", "here": "Nb"}, {"series": "on Si(100)-(2×1), with one H on each dimer atom: NbL₅ binds at Si–H and loses L as HL", "what_changes": "the ligand L", "here": "Cl"}], "method": {"slab": "The slab was cut from the bulk crystal, with 7 atomic layers and an H-capped back. The lowest 2 layers and their H are held. The cell has r²SCAN+rVV10's own lattice constants. This is the flat monohydride, whereas a wafer that was last cleaned in HF is rougher and richer in H. For this record DFT relaxed all but the 32 held atoms of the slab's 80 (Si₅₆H₂₄), in a periodic cell of 10.87 by 10.87 Å at 90° (1.18 nm²) that is 27.5 Å high. Any DFT that went into making the slab beforehand, as for its lattice constants, was done in our DFT code, another plane-wave PAW code.", "dft": "Plane-wave PAW DFT in VASP 6.6.1, with a cutoff of 500 eV, a 2×2 mesh of k-points shifted from Γ by 0.5 and 0.5 of a step, Gaussian smearing of 0.01 eV and a dipole correction. Each gas is one molecule in a box, at the same cutoff. The PAW datasets are VASP's Cl_h, H_GW, Nb_sv_GW and Si, whose projectors are applied in real space on slabs. Structures were converged on r²SCAN+rVV10's own forces, to 0.03 eV/Å unless a doubt says otherwise, by our optimiser, in which a learned potential only chooses the next point. Each energy is then a single point from a fresh start, with its total moment held at a whole number. Where a closed shell on a slab had orbitals that polarise easily, or a narrow gap, a start with opposed moments was tried too, and a triplet if that won, if the gap was narrow or, in r²SCAN+rVV10, if one atom had filled and empty levels close together. A molecule with a small gap was tried at other total moments. Other methods began from r²SCAN+rVV10's moments, and on a slab kept an open shell's total. The lowest state is given, and that search can miss a lower one. The values in HSE06-D3(BJ), rev-vdW-DF2 and RPBE are such single points on r²SCAN+rVV10's structures, and not those methods' own minima or saddles. RPBE has no dispersion term, so can put a state that dispersion binds, as it does a large adsorbed molecule, far too high. Short launches in RPBE start each run, seed its spins, and print the charges of r²SCAN+rVV10's orbitals, which they then hold still. Their energies and forces, of which VASP can warn, aren't used.", "search": "Paths were searched with the potential PET-MAD (PET-MAD-S 1.6, learned from r²SCAN without spin), with D3(BJ) added. From 2 choices of reacting atoms it relaxed 192 poses with the bonds half made, tried to climb from 4 of them to saddles, and drove the bonds from 20 other starts, and found 24 paths, repeats included. A second learned potential made 120 further searches for saddles and relaxed 200 poses of the adsorbed gas. 4 of the lowest paths were then tried in DFT. The record gives one that runs downhill from the gas if there is one, and otherwise the lowest, preferring those without side reactions. Each saddle has a negative curvature in DFT, and was followed down on both sides. A lower path, or another reaction altogether, may exist. Any barrier between the gas and the path's start wasn't searched for in DFT.", "clusters": "A value “on a cluster” is the slab's in HSE06-D3(BJ), plus the named method's less HSE06-D3(BJ)'s on H10Cl5NbSi4, which is cut from each structure around the reacting atoms, with H on its 8 cut bonds. A gas is its own cluster. Those runs are PySCF's, all-electron and scalar-relativistic (X2C), with density fitting and no counterpoise correction. The functionals are in x2c-TZVPPall with added diffuse functions, and the VV10 and rVV10 terms are evaluated on densities that were converged without them. Whatever the cluster leaves out, such as most of a molecule's binding by dispersion, stays the hybrid's. As a test of the cut, the change from r²SCAN+rVV10 to HSE06-D3(BJ) in the barrier differs by 0.05 eV between cluster and slab, or 4% of that value. In six other cases, ωB97M-V's values on a cluster lay a mean 0.07 eV (6%) from its values on the whole slab in our DFT code, mostly binding more, and 0.19 eV (25%) for one adsorption.", "zero_point_terms": "They are harmonic, from the vibrations of 12 atoms at and around the reacting bonds, with all the others held. Each is for r²SCAN+rVV10's own states, and needn't suit a method whose value is between others. DFT's are from central differences of 0.03 Å, which soften the turning of an X–H, so that a free H₂'s or HF's reads up to about 200i cm⁻¹. "}, "known_errors": ["This sort of step hasn't been checked against measurements. Where 17 of our saddles' energies from the gas were set against experiments, mostly for small molecules on silicon and metals, r²SCAN+rVV10 was off by 0.38 eV on average (70% of their mean size), and too low in 16. On the same structures the error was 0.30 eV (55%) in rev-vdW-DF2, 0.28 eV (51%) in RPBE. These checks, and any counts of repeated searches, are from calculations in our DFT code, another code. On our DFT code's structures for 81 cases, VASP's barriers and energies differed from that code's by a mean 0.016 eV in r²SCAN+rVV10 (1.4% of their mean size), by 0.009 eV or less in HSE06-D3(BJ) and RPBE (under 1%), and by 0.031 eV in rev-vdW-DF2 (3%). In the 38 quickest of 64 cases that were repeated whole, r²SCAN+rVV10's values differed by a median 0.013 eV (1%). But three of those searches ended with another path or site, and had values up to fourfold, or 1.5 eV, apart.", "In 97 random steps of this kind, searched with one potential, a second search with twice the tries found a path more than 0.1 eV lower, or one with no barrier, in 16, where barriers averaged 0.9 eV. Three slower ones hadn't ended, and neither search can find a mechanism that wasn't among its routes.", "In our DFT code, a finer k-mesh moved barriers and reaction energies by under 0.01 eV on average (under 1%), and by 0.17 eV at most.", "Energies are electronic ones, extrapolated to no smearing, with no zero-point, thermal or entropy terms and no spin–orbit coupling. They hold for this slab and coverage, and the slab's size wasn't varied for this case."], "reacting_bonds": {"site_and_mechanism": "at a SiH bonded to three Si, with that group's own hydrogen", "bonds_to_form": ["H79–Cl82", "Nb81–Si55"], "bonds_to_break": ["Si55–H79"], "bonds_free_to_break_or_stay": ["Nb81–Cl82"]}, "outcome": "One saddle was found on the path.", "values": [{"quantity": "barrier", "definition": "The energy of the saddle less that of the path's start.", "eV": {"r²SCAN+rVV10": 1.15, "HSE06-D3(BJ)": 1.07, "rev-vdW-DF2": 1.09, "RPBE": 1.41, "ωB97M-V on a cluster": 1.23}, "agreement": "The slab's 3 methods with dispersion span 0.08 eV, or 7% of r²SCAN+rVV10's value.", "zero_point_term_to_add_eV": {"r²SCAN+rVV10": -0.07}}, {"quantity": "saddle's energy from the gas", "definition": "The energy of the saddle less that of the reactants apart. It's negative where the saddle lies below the gas's level.", "eV": {"r²SCAN+rVV10": 0.4, "HSE06-D3(BJ)": 0.1, "rev-vdW-DF2": 0.33, "RPBE": 1.83, "ωB97M-V on a cluster": 0.32}, "agreement": "The slab's 3 methods with dispersion agree on the sign, and span 0.30 eV, or 75% of r²SCAN+rVV10's value. RPBE, without dispersion, has the same sign as r²SCAN+rVV10.", "zero_point_term_to_add_eV": {"r²SCAN+rVV10": -0.05}}, {"quantity": "reverse barrier", "definition": "The energy of the saddle less that of the path's end.", "eV": {"r²SCAN+rVV10": 0.21, "HSE06-D3(BJ)": 0.3, "rev-vdW-DF2": 0.19, "RPBE": 0.24, "ωB97M-V on a cluster": 0.46}, "agreement": "The slab's 3 methods with dispersion span 0.11 eV, or 52% of r²SCAN+rVV10's value.", "zero_point_term_to_add_eV": {"r²SCAN+rVV10": -0.06}}, {"quantity": "largest rise", "definition": "Each method's own largest rise from one state to a later one, between the reactants and the products, among the states that it calculated. In r²SCAN+rVV10 it's from the path's start to the saddle.", "eV": {"r²SCAN+rVV10": 1.15, "HSE06-D3(BJ)": 1.07, "rev-vdW-DF2": 1.09, "RPBE": 1.83, "ωB97M-V on a cluster": 1.23}, "agreement": "The slab's 3 methods with dispersion span 0.08 eV, or 7% of r²SCAN+rVV10's value.", "zero_point_term_to_add_eV": {"r²SCAN+rVV10": -0.07}}, {"quantity": "adsorption energy", "definition": "The energy of the path's start less that of the reactants apart. It's negative where the gas binds, before it reacts. Only places near the reacting sites were searched.", "eV": {"r²SCAN+rVV10": -0.75, "HSE06-D3(BJ)": -0.97, "rev-vdW-DF2": -0.76, "RPBE": 0.42, "ωB97M-V on a cluster": -0.91}, "agreement": "The slab's 3 methods with dispersion agree on the sign, and span 0.22 eV, or 29% of r²SCAN+rVV10's value. RPBE, without dispersion, has the opposite sign to r²SCAN+rVV10.", "zero_point_term_to_add_eV": {"r²SCAN+rVV10": 0.01}}, {"quantity": "reaction energy", "definition": "The energy of the products apart less that of the reactants apart. It's negative where the step releases energy. The surface after was relaxed from this path's end, and may not be in its lowest form.", "eV": {"r²SCAN+rVV10": 0.36, "HSE06-D3(BJ)": -0.07, "rev-vdW-DF2": 0.29, "RPBE": 1.19, "ωB97M-V on a cluster": -0.02}, "agreement": "The slab's 3 methods with dispersion disagree on the sign, and span 0.43 eV, or 119% of r²SCAN+rVV10's value. RPBE, without dispersion, has the same sign as r²SCAN+rVV10.", "zero_point_term_to_add_eV": {"r²SCAN+rVV10": -0.04}}, {"quantity": "reaction energy before anything leaves", "definition": "The energy of the path's end less that of the reactants apart.", "eV": {"r²SCAN+rVV10": 0.19, "HSE06-D3(BJ)": -0.2, "rev-vdW-DF2": 0.14, "RPBE": 1.59, "ωB97M-V on a cluster": -0.14}, "agreement": "The slab's 3 methods with dispersion disagree on the sign, and span 0.39 eV, or 205% of r²SCAN+rVV10's value. RPBE, without dispersion, has the same sign as r²SCAN+rVV10. ωB97M-V on a cluster has the opposite sign to r²SCAN+rVV10.", "zero_point_term_to_add_eV": {"r²SCAN+rVV10": 0.01}}, {"quantity": "desorption energy of what leaves", "definition": "The energy of the products apart less that of the path's end. It includes the surface's relaxation afterwards, and no barrier to it was searched for.", "eV": {"r²SCAN+rVV10": 0.17, "HSE06-D3(BJ)": 0.14, "rev-vdW-DF2": 0.15, "RPBE": -0.4, "ωB97M-V on a cluster": 0.12}, "agreement": "The slab's 3 methods with dispersion agree on the sign, and span 0.03 eV, or 18% of r²SCAN+rVV10's value. RPBE, without dispersion, has the opposite sign to r²SCAN+rVV10.", "zero_point_term_to_add_eV": {"r²SCAN+rVV10": -0.05}}], "rate_constants": {"about": "log₁₀ of rates in s⁻¹ over one saddle at one site, by harmonic transition-state theory. Each takes its method's energies, and r²SCAN+rVV10's quantum vibrations of the atoms that the zero-point terms cover, with those under 50 cm⁻¹ raised to that. The spread is that of the methods with dispersion. It isn't the whole error, since tunnelling, other paths, anharmonic motion and the other atoms' entropy are left out. None is given where a barrier is too low for the theory, or from a molecule that the method binds by under 3kT. They haven't been checked against measurements, and aren't rates of growth or etching.", "tables": [{"of": "From the gas over the saddle. It's for a free site and an ideal gas at 1 Torr, and holds while adsorbed molecules mostly desorb again. None is given where they would mostly fill the site.", "rates": [{"celsius": 100, "log10_per_second": {"r²SCAN+rVV10": -5.0, "HSE06-D3(BJ)": null, "rev-vdW-DF2": -4.1, "RPBE": -24.4, "ωB97M-V on a cluster": -4.0}}, {"celsius": 200, "log10_per_second": {"r²SCAN+rVV10": -3.8, "HSE06-D3(BJ)": -0.6, "rev-vdW-DF2": -3.1, "RPBE": -19.1, "ωB97M-V on a cluster": -3.0}, "spread_in_decades": 3.2}, {"celsius": 300, "log10_per_second": {"r²SCAN+rVV10": -3.0, "HSE06-D3(BJ)": -0.4, "rev-vdW-DF2": -2.4, "RPBE": -15.6, "ωB97M-V on a cluster": -2.3}, "spread_in_decades": 2.6}, {"celsius": 400, "log10_per_second": {"r²SCAN+rVV10": -2.4, "HSE06-D3(BJ)": -0.2, "rev-vdW-DF2": -1.9, "RPBE": -13.1, "ωB97M-V on a cluster": -1.8}, "spread_in_decades": 2.2}]}, {"of": "From the path's start over the saddle. The molecule can desorb instead, so this doesn't rank gases by how readily they react.", "rates": [{"celsius": 100, "log10_per_second": {"r²SCAN+rVV10": -2.3, "HSE06-D3(BJ)": -1.2, "rev-vdW-DF2": -1.5, "RPBE": null, "ωB97M-V on a cluster": -3.4}, "spread_in_decades": 2.2}, {"celsius": 200, "log10_per_second": {"r²SCAN+rVV10": 0.8, "HSE06-D3(BJ)": 1.7, "rev-vdW-DF2": 1.4, "RPBE": null, "ωB97M-V on a cluster": 0.0}, "spread_in_decades": 1.7}, {"celsius": 300, "log10_per_second": {"r²SCAN+rVV10": 2.9, "HSE06-D3(BJ)": 3.6, "rev-vdW-DF2": 3.4, "RPBE": null, "ωB97M-V on a cluster": 2.2}, "spread_in_decades": 1.4}, {"celsius": 400, "log10_per_second": {"r²SCAN+rVV10": 4.3, "HSE06-D3(BJ)": 5.0, "rev-vdW-DF2": 4.8, "RPBE": null, "ωB97M-V on a cluster": 3.7}, "spread_in_decades": 1.3}]}, {"of": "Backwards from the path's end over the saddle. The molecule can desorb instead, so this doesn't rank gases by how readily they react.", "rates": [{"celsius": 100, "log10_per_second": {"r²SCAN+rVV10": 10.1, "HSE06-D3(BJ)": null, "rev-vdW-DF2": 10.5, "RPBE": null, "ωB97M-V on a cluster": null}}, {"celsius": 200, "log10_per_second": {"r²SCAN+rVV10": 10.6, "HSE06-D3(BJ)": null, "rev-vdW-DF2": null, "RPBE": null, "ωB97M-V on a cluster": null}}]}]}, "notes": ["A separate search over sites and conformers found no product of this equation alone that lies more than 0.05 eV below this path's.", "HSE06-D3(BJ)'s exact exchange is on VASP's coarser grid (PRECFOCK = Fast). "], "states": {"about": "All of these are r²SCAN+rVV10's, unless a key names another method. An atom's number is its place in the cell, and a bonded neighbour is any atom within about 1.3 times the sum of the covalent radii, which at a saddle can be a mere contact. Energies count from the surface before the step, with any arriving gas far away. An imaginary wavenumber is from DFT's curvature along a direction that the optimiser's model gave, so its size is roughly a lower limit. Stiff vibrations are the harmonic ones above 1300 cm⁻¹, of the atoms around the reacting bonds alone. A slab's gap and edges are those of the whole thin slab at its k-points, surface states and underside included, so they aren't the material's own. Those points omit Γ, so they can overstate even the slab's gap, and serve only to compare states. Where a molecule has no bound empty level, its LUMO is a state of its box. The dipole is the whole cell's, and is positive where its positive end is on top. Bader's charges are left out where their basins were doubtful, and on a slab with covalent bonds between like atoms, where their signs can mislead. Hirshfeld's are on another scale, and are usually several times smaller. ", "in_order": [{"state": "the surface before the step", "is": "a minimum", "lengths_Å": {"Si55–H79": 1.49}, "stiff_vibrations_per_cm": [2153, 2159], "bonded_neighbours_Å": {"Si55": "H79 1.49, Si47 2.35, Si42 2.36, Si54 2.41", "H79": "Si55 1.49"}, "hirshfeld_charges_e": {"Si55": 0.07, "H79": -0.07}, "gap_eV": {"r²SCAN+rVV10": 1.69, "HSE06-D3(BJ)": 2.12}, "band_edges_from_the_vacuum_eV": {"r²SCAN+rVV10": {"highest_filled": -5.25, "lowest_empty": -3.56}, "HSE06-D3(BJ)": {"highest_filled": -5.5, "lowest_empty": -3.38}}, "dipole_e_Å": 0.04}, {"state": "the arriving gas", "is": "a molecule of NbCl₅", "lengths_Å": {"Nb81–Cl82": 2.27}, "bonded_neighbours_Å": {"Nb81": "Cl83 2.27, Cl84 2.27, Cl82 2.27, Cl85 2.32, Cl86 2.32", "Cl82": "Nb81 2.27"}, "hirshfeld_charges_e": {"Cl82": -0.15}, "homo_lumo_gap_eV": {"r²SCAN+rVV10": 3.18, "HSE06-D3(BJ)": 4.04}}, {"state": "the path's start", "is": "a minimum", "energy_eV": -0.75, "lengths_Å": {"H79–Cl82": 2.82, "Nb81–Si55": 3.53, "Si55–H79": 1.51, "Nb81–Cl82": 2.33}, "stiff_vibrations_per_cm": [2136, 2183], "bonded_neighbours_Å": {"Si55": "H79 1.51, Si47 2.34, Si42 2.34, Si54 2.40", "H79": "Si55 1.51, Nb81 2.03", "Nb81": "H79 2.03, Cl84 2.26, Cl82 2.33, Cl85 2.33, Cl83 2.33, Cl86 2.33", "Cl82": "Nb81 2.33"}, "hirshfeld_charges_e": {"Si55": 0.08, "H79": -0.14, "Cl82": -0.16}, "gap_eV": {"r²SCAN+rVV10": 0.8, "HSE06-D3(BJ)": 1.31}, "dipole_e_Å": -0.17, "other_bonds_since_the_reactants": "H79–Nb81 formed"}, {"state": "the saddle", "is": "a saddle", "energy_eV": 0.4, "lengths_Å": {"H79–Cl82": 1.44, "Nb81–Si55": 2.83, "Si55–H79": 1.96, "Nb81–Cl82": 2.77}, "angles_deg": {"Si55–H79–Cl82": 178, "Nb81–Cl82–H79": 53, "H79–Si55–Nb81": 51, "Cl82–Nb81–Si55": 75}, "stiff_vibrations_per_cm": [1370, 2173], "bonded_neighbours_Å": {"Si55": "Si42 2.36, Si47 2.39, Si54 2.41, Nb81 2.83", "H79": "Cl82 1.44, Nb81 2.22", "Nb81": "H79 2.22, Cl83 2.27, Cl84 2.28, Cl85 2.31, Cl86 2.32, Cl82 2.77, Si55 2.83", "Cl82": "H79 1.44, Nb81 2.77"}, "hirshfeld_charges_e": {"Si55": -0.06, "H79": -0.01, "Cl82": -0.07}, "gap_eV": {"r²SCAN+rVV10": 0.76, "HSE06-D3(BJ)": 1.31}, "dipole_e_Å": -0.16}, {"state": "the path's end", "is": "a minimum", "energy_eV": 0.19, "lengths_Å": {"H79–Cl82": 1.3, "Nb81–Si55": 2.71, "Si55–H79": 3.14, "Nb81–Cl82": 3.01}, "stiff_vibrations_per_cm": [2034, 2600], "bonded_neighbours_Å": {"Si55": "Si42 2.36, Si47 2.39, Si54 2.41, Nb81 2.71", "H79": "Cl82 1.30", "Nb81": "Cl83 2.26, Cl84 2.30, Cl86 2.32, Cl85 2.32, Cl82 3.01, Si55 2.71", "Cl82": "H79 1.30, Nb81 3.01"}, "hirshfeld_charges_e": {"Si55": -0.1, "H79": 0.09, "Cl82": 0.01}, "gap_eV": {"r²SCAN+rVV10": 0.81, "HSE06-D3(BJ)": 1.38}, "dipole_e_Å": -0.09}, {"state": "the surface after the step", "is": "a minimum", "lengths_Å": {"Nb81–Si55": 2.65}, "stiff_vibrations_per_cm": [2169], "bonded_neighbours_Å": {"Si55": "Si42 2.36, Si47 2.39, Si54 2.41, Nb81 2.65", "Nb81": "Cl83 2.27, Cl84 2.27, Cl85 2.31, Cl86 2.31, Si55 2.65"}, "hirshfeld_charges_e": {"Si55": -0.09}, "gap_eV": {"r²SCAN+rVV10": 0.84, "HSE06-D3(BJ)": 1.42}, "band_edges_from_the_vacuum_eV": {"r²SCAN+rVV10": {"highest_filled": -5.35, "lowest_empty": -4.51}, "HSE06-D3(BJ)": {"highest_filled": -5.6, "lowest_empty": -4.18}}, "dipole_e_Å": -0.01}, {"state": "the leaving gas", "is": "a molecule of HCl", "lengths_Å": {"H79–Cl82": 1.28}, "stiff_vibrations_per_cm": [2971], "bonded_neighbours_Å": {"H79": "Cl82 1.28", "Cl82": "H79 1.28"}, "hirshfeld_charges_e": {"H79": 0.11, "Cl82": -0.11}, "homo_lumo_gap_eV": {"r²SCAN+rVV10": 7.8, "HSE06-D3(BJ)": 8.31}}]}, "structures": {"about": "Positions in Å of the reacting groups and the atoms that hold them, with the vacuum along +z. The slab is periodic in its plane, so two bonded atoms may be printed a cell apart. The minima and saddles are r²SCAN+rVV10's.", "the path's start": "Si42 6.84 9.42 13.70; Si47 9.61 12.18 13.70; Si54 10.39 8.63 14.93; Si55 8.70 10.33 14.79; H79 8.28 10.76 16.18; Nb81 7.96 11.04 18.17; Cl82 8.00 8.72 18.10; Cl83 8.07 13.23 17.36; Cl84 7.56 11.41 20.36; Cl85 10.29 11.00 18.13; Cl86 5.78 10.94 17.34", "the saddle": "Si42 6.87 9.43 13.72; Si47 9.60 12.16 13.78; Si54 10.42 8.62 14.91; Si55 8.68 10.29 14.96; H79 8.34 9.36 16.65; Nb81 8.10 11.40 17.50; Cl82 8.04 8.65 17.87; Cl83 8.17 13.63 17.09; Cl84 7.60 11.26 19.72; Cl85 10.39 11.13 17.64; Cl86 5.96 11.12 16.65", "the path's end": "Si42 6.88 9.44 13.73; Si47 9.59 12.14 13.77; Si54 10.38 8.65 14.89; Si55 8.65 10.33 15.02; H79 9.32 8.21 17.23; Nb81 8.12 11.38 17.45; Cl82 8.19 8.40 17.85; Cl83 8.16 13.62 17.13; Cl84 7.61 11.00 19.66; Cl85 10.41 11.06 17.66; Cl86 5.96 11.03 16.70"}, "run_times": ["search for the step's paths with the learned potential PET-MAD and D3(BJ) (86 atoms): 817 s on 16 vCPUs (AMD EPYC).", "first guesses at the step's saddles with the learned potential PET-MAD and D3(BJ) (86 atoms): 234 s on 16 vCPUs (Intel Xeon).", "searches for saddles and their ends with a learned potential, and not DFT, 3 runs (86 atoms): 4 to 85 s each on one shared H100.", "relaxations with a learned potential, and not DFT, 2 runs (84 to 86 atoms): 10 to 23 s each on one shared H100.", "checks of the proposed structures with the learned potential PET-MAD and D3(BJ), 2 runs (86 atoms): 14 to 66 s each on 8 vCPUs (Intel Xeon).", "search for the lowest product with the learned potential PET-MAD and D3(BJ) (86 atoms): 149 s on 16 vCPUs (AMD EPYC).", "single points of a molecule or a capped cluster in HSE06-D3(BJ), ωB97M-V, r²SCAN+rVV10, in a triple-zeta basis, in PySCF, 3 runs (2 to 14 atoms): 7 to 63 s each on 8 vCPUs (AMD EPYC).", "single points of a molecule or a capped cluster in HSE06-D3(BJ), ωB97M-V, r²SCAN+rVV10, in a triple-zeta basis, in PySCF, 4 runs (18 to 20 atoms): 106 to 253 s each on 16 vCPUs (AMD EPYC)."]}